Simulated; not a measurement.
{"formula": "La2InGe2", "space_group": "Pbam", "property": "Bader charges", "method": {"name": "r²SCAN, with Bader's analysis of the density", "program": "our DFT code", "known_error": "In our tests on over 100 crystals, our DFT code's and VASP's mean charges of an element differed by 0.01 e in the median, and by about 0.3 e at most, in perchlorates, where our DFT code's match a calculation with all the electrons."}, "notes": ["Sites are numbered by element in the order of the structure's list, and are given only where an element's atoms differ by 0.05 e or more.", "A Bader charge is not an oxidation state: in a salt it's usually smaller, and in an alloy it also counts how the atoms share the space.", "Our own script averages the atoms' charges, and gives any maximum of the density on a bond between two like atoms of a non-metal or metalloid to those atoms.", "Electrons between the atoms, as in an electride, count as an atom's unless the density has a maximum there."], "caution": "The crystal's structure or ground state is in some doubt; see the notes after the results.", "structure": {"cell": {"a": 7.836, "b": 15.266, "c": 4.45}, "sites": [["La", "4g", 0.113, 0.2171, 0], ["La", "4g", 0.2502, 0.4644, 0], ["In", "4h", 0.06, 0.6225, 0.5], ["Ge", "4h", 0.0617, 0.0764, 0.5], ["Ge", "4h", 0.1788, 0.8125, 0.5]], "relaxed_in": "r²SCAN", "starting_structure": "a guess, made by putting other elements into another crystal's structure, and relaxing or resizing it with learned potentials"}, "values": {"mean_charges_e": {"La": 1.37, "In": -0.55, "Ge": -1.1}, "charges_of_unlike_sites_e": {"Ge1": -1.0, "Ge2": -1.19}, "mean_basin_volumes_Å3": {"La": 24.4, "In": 32.6, "Ge": 25.8}}, "ground_state": {"method": "r²SCAN", "program": "our DFT code", "energy_above_hull_meV_per_atom": 14, "magnetic_order": "none"}, "notes_on_the_results": {"notes": ["The remaining notes are on the crystal's structure and ground state.", "The crystal lies 14 meV per atom above another structure of this formula, one from the Materials Project in space group P4/mbm."]}, "run_times": {"this_property": ["Our DFT code, r²SCAN single point with Bader charges (20 atoms, 180 k-points): 43 s on 16 vCPUs (Intel Xeon)."]}}